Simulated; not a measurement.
{"formula": "TlAc4I5", "space_group": "C2/m", "property": "relaxed structure and formation energy", "method": {"name": "r²SCAN+rVV10", "program": "dft", "known_error": "On compounds with a large volume per atom in our tests, it missed measured formation enthalpies by 0.06 eV per atom and volumes by 1.7% on average."}, "notes": ["A learned potential took the relaxation's first steps, and DFT finished it. No distortion of lower symmetry was looked for, except any that an order of spins or orbitals brings, so the crystal may be unstable against one.", "The values with spin–orbit coupling rest on a further run, with no atom moved. All the others leave it out.", "The hull is built from a list of measured and predicted phases of these elements, in the same method. Most of those were relaxed by a learned potential and then loosely by DFT, which in a few left the potential's cell as it was.", "Without spin–orbit coupling, which lowers free atoms of Tl, Pb, Bi and Po, the cohesive energy is too high.", "The states at the Fermi level are averaged over about 0.1 eV.", "A label such as Ac1 counts that element's sites, in the structure's order.", "The formation energy is relative to hcp Tl, fcc Ac and solid I₂.", "Our list of phases has no other structure of this formula, so none was compared.", "Actinium has no stable isotope, so this crystal is radioactive."], "values": {"formation_energy_eV_per_atom": -1.317, "energy_above_hull_meV_per_atom": 26, "cohesive_energy_eV_per_atom": 3.81, "band_gap_eV": 0.0, "states_at_fermi_level_per_eV_per_atom": 0.51, "unenhanced_sommerfeld_coefficient_mJ_per_K2_per_mol_of_atoms": 1.2, "density_g_per_cm3": 6.64, "volume_Å3_per_atom": 43.72, "magnetic_order": "none", "formation_energy_with_spin_orbit_eV_per_atom": -1.316, "band_gap_with_spin_orbit_eV": 0.0, "states_at_fermi_level_with_spin_orbit_per_eV_per_atom": 0.51, "dimensions_of_bonding": 3, "is_polar": false, "nearest_neighbours_Å": {"Tl–Ac": 3.2, "Ac–I": 3.38}, "neighbours": {"Tl": "6 Ac (2 at 3.20 and 4 at 3.21 Å) [octahedron, angles 86 to 94°]", "Ac1": "1 Tl at 3.20 Å and 5 I (2 at 3.41, 1 at 3.43 and 2 at 3.44 Å)", "Ac2": "2 Tl at 3.21 Å and 4 I (1 at 3.38, 1 at 3.43 and 2 at 3.46 Å)", "I1": "4 Ac at 3.46 Å", "I2": "3 Ac (1 at 3.38 and 2 at 3.41 Å)", "I3": "4 Ac (2 at 3.43 and 2 at 3.44 Å)"}, "lowest_mixture_of_other_formulas": [{"formula": "AcI3", "space_group": "P6_3/m", "share_of_atoms": 0.6, "formation_energy_eV_per_atom": -1.845, "structure_is_by_analogy": true}, {"formula": "Ac2Tl", "space_group": "Pnma", "share_of_atoms": 0.3, "formation_energy_eV_per_atom": -0.376, "structure_is_from": "Alexandria"}, {"formula": "AcI", "space_group": "P6_3/mmc", "share_of_atoms": 0.1, "formation_energy_eV_per_atom": -1.236, "structure_is_by_analogy": true}], "energy_above_that_mixture_meV_per_atom": 26}, "structure": {"cell": {"a": 20.308, "b": 4.691, "c": 9.443, "beta": 103.6}, "sites": [["Tl", "2a", 0, 0, 0], ["Ac", "4i", 0.1618, 0, 0.069], ["Ac", "4i", 0.4927, 0, 0.7647], ["I", "2c", 0, 0, 0.5], ["I", "4i", 0.3214, 0, 0.6634], ["I", "4i", 0.3347, 0, 0.1951]], "relaxed_in": "r²SCAN+rVV10", "before_relaxation": {"source": "a calculated one from the Alexandria database", "space_group": "C2/m", "cell": {"a": 20.5, "b": 4.737, "c": 9.644, "beta": 100.91}, "sites": [["Tl", "2a", 0, 0, 0], ["Ac", "4i", 0.1601, 0, 0.0656], ["Ac", "4i", 0.4977, 0, 0.7693], ["I", "2c", 0, 0, 0.5], ["I", "4i", 0.3295, 0, 0.6779], ["I", "4i", 0.3307, 0, 0.1872]]}}, "notes_on_the_results": {"notes": ["Through its 5 I, Ac1 shares edges with 4 Ac, and corners with 5 Ac (Ac–I–Ac 83 to 166°). Through its 4 I, Ac2 shares an edge with 1 Ac, and corners with 9 Ac (Ac–I–Ac 83 to 180°). That count leaves out Tl.", "No lower state came from starting with parallel or opposed spins. The first, coarse run had moments, which died in the relaxation."]}, "run_times": {"relaxation_and_ground_state": ["The learned potential PET-MAD, first guess at the structure, which DFT may not use (10 atoms): 7 s on 4 vCPUs (AMD EPYC).", "r²SCAN+rVV10 single point, 7 runs (10 atoms): from 30 s (36 k-points, light settings) to 2.7 min (36 k-points, spin-polarised, light settings) on 4 vCPUs, summing to 11 min.", "r²SCAN+rVV10 single point, 4 runs (20 atoms, spin-polarised, light settings): from 32 s (18 k-points) to 83 s (24 k-points) on 16 vCPUs, summing to 4.1 min.", "r²SCAN+rVV10 relaxation, 3 runs (10 atoms): from 2.2 min (240 k-points, 4 steps) to 9.8 min (96 k-points, spin-polarised, 13 steps) on 16 vCPUs (Intel Xeon), summing to 20 min.", "r²SCAN+rVV10 single point with band energies (10 atoms, 120 k-points, bands at 178 k-points): 70 s on 16 vCPUs (Intel Xeon).", "r²SCAN+rVV10 single point with density of states (10 atoms, 36 k-points, 288-point k-mesh for the density of states): 43 s on 16 vCPUs (Intel Xeon).", "r²SCAN+rVV10+SOC single point with density of states (10 atoms, 36 k-points, 288-point k-mesh for the density of states): 5.8 min on 16 vCPUs (Intel Xeon).", "Together these used 9.1 vCPU-hours."]}}